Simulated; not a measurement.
{"formula": "ScPtGaSi", "space_group": "Cmc2_1", "property": "Bader charges", "method": {"name": "r²SCAN, with Bader's analysis of the density", "program": "our DFT code", "known_error": "In our tests on over 100 crystals, our DFT code's and VASP's mean charges of an element differed by 0.01 e in the median, and by about 0.3 e at most, in perchlorates, where our DFT code's match a calculation with all the electrons."}, "notes": ["A Bader charge is not an oxidation state: in a salt it's usually smaller, and in an alloy it also counts how the atoms share the space.", "Our own script averages the atoms' charges, and gives any maximum of the density on a bond between two like atoms of a non-metal or metalloid to those atoms.", "Electrons between the atoms, as in an electride, count as an atom's unless the density has a maximum there.", "The values leave out spin–orbit coupling."], "structure": {"cell": {"a": 4.175, "b": 9.716, "c": 6.371}, "sites": [["Sc", "4a", 0, 0.0809, 0], ["Pt", "4a", 0, 0.2063, 0.4908], ["Ga", "4a", 0, 0.3872, 0.1982], ["Si", "4a", 0, 0.3634, 0.7956]], "relaxed_in": "r²SCAN", "starting_structure": "a calculated one from the Open Quantum Materials Database"}, "values": {"mean_charges_e": {"Sc": 1.58, "Pt": -1.78, "Ga": 0.08, "Si": 0.12}, "mean_basin_volumes_Å3": {"Sc": 11.0, "Pt": 23.3, "Ga": 15.1, "Si": 15.2}}, "ground_state": {"method": "r²SCAN", "program": "our DFT code", "energy_above_hull_meV_per_atom": 56, "magnetic_order": "none"}, "run_times": {"this_property": ["Our DFT code, r²SCAN single point with Bader charges (8 atoms, 750 k-points): 73 s on 4 vCPUs (Intel Xeon)."]}}